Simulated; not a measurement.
{"formula": "CoPt3Sb8", "space_group": "R-3", "property": "orbital make-up of the electronic states", "method": {"name": "r²SCAN, with Löwdin's projections of the states", "program": "our DFT code", "known_error": "In our tests on 61 crystals, our DFT code and VASP agreed within 0.05 eV on a centre and 1 point on a share nine times in ten, but another choice of orbitals often changes a share by 10 to 60% of itself, and typically moves a centre by 0.1 eV, or by 0.3 for an early metal's d and 0.7 for a metal's p."}, "notes": ["Our DFT code projects the states on free atoms' orbitals, made orthogonal by Löwdin's method, and our own script averages over energy, so counts and shares are approximate.", "A shell's centre is the mean energy of the middle 80% of its filled states, over all its element's atoms, and its marks are the means around their 10% and 90% points. Its count includes its share of the bonds, so a formally empty shell has one too.", "Energies are from the Fermi level, and states are counted down to −12 eV, or −17 for Sb 5s and Sb 5p. A shell may have gaps between its marks, so its centre is a mean and needn't be a level. Weight in a distant band can pull a mark far out, and the centre too.", "Densities of states are of both spins, and are converged to about 5%, except beside narrow peaks and in dips. Those at the Fermi level are averaged over about 0.1 eV, so beside a steep edge they take in its tail.", "The rest of the states lies in shells that aren't named, such as most elements' outer s, or in no orbital, as between the atoms. Most metals' empty p shells aren't projected on, so their neighbours' counts and shares take in part of that weight.", "These states are calculated without spin–orbit coupling, which would split Pt 5d and Sb 5p.", "The remaining notes are on the crystal's structure and ground state.", "r²SCAN puts the magnetic metals Cr, Fe and Co too low in energy beside many of their compounds, so one that has been made can seem unstable, most of all where that element is among its competing phases."], "structure": {"cell": {"a": 9.086, "c": 11.184}, "sites": [["Co", "3a", 0, 0, 0], ["Pt", "9e", 0.5, 0, 0], ["Sb", "6c", 0, 0, 0.3755], ["Sb", "18f", 0, 0.2402, 0.1206]], "relaxed_in": "r²SCAN", "starting_structure": "a calculated one, made by putting other elements into a structure from the Materials Project or the Crystallography Open Database and relaxing it with the learned potential PET-OMat"}, "values": {"filled_shells": {"Co 3d": {"electrons_per_atom": 8.0, "centre_eV": -1.37, "lower_mark_eV": -2.8, "upper_mark_eV": -0.6}, "Pt 5d": {"electrons_per_atom": 9.0, "centre_eV": -3.69, "lower_mark_eV": -5.5, "upper_mark_eV": -2.2}, "Sb 5s": {"electrons_per_atom": 1.7, "centre_eV": -9.16, "lower_mark_eV": -11.4, "upper_mark_eV": -3.8}, "Sb 5p": {"electrons_per_atom": 3.3, "centre_eV": -3.1, "lower_mark_eV": -7.0, "upper_mark_eV": -0.5}}, "states_at_the_fermi_level_per_eV_per_atom": 0.3, "mean_states_per_eV_per_atom_in_ranges_from_the_fermi_level": {"−1.5 to 0 eV": 0.81, "−0.3 to 0 eV": 0.58, "0 to 0.3 eV": 0.26, "0 to 1.5 eV": 0.25}, "shares_at_the_fermi_level_percent": {"Sb 5p": 72, "Co 3d": 12, "Pt 5d": 4, "Sb 5s": 4, "the rest": 8}, "states_at_the_fermi_level_per_eV_per_atom_of_its_element": {"Co 3d": 0.44, "Pt 5d": 0.048, "Sb 5s": 0.016, "Sb 5p": 0.32}}, "ground_state": {"method": "r²SCAN", "program": "our DFT code", "energy_above_hull_meV_per_atom": 38, "magnetic_order": "none"}, "notes_on_the_results": {"notes": ["Within 1.5 eV of the Fermi level the density of states, per eV and atom and averaged over about 0.1 eV, is highest (1.21) at −1.10 eV. Within 1.5 eV of the Fermi level it is lowest (0.019) at +0.45 eV."]}, "run_times": {"this_property": ["Our DFT code, r²SCAN single point with density of states (12 atoms, 6×6×6 k-mesh, 10×10×10 k-mesh for the density of states): 38 s on 16 vCPUs (AMD EPYC)."]}}